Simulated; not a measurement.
{"formula": "Sc6P2N", "space_group": "P2_1/c", "property": "orbital make-up of the electronic states", "method": {"name": "r²SCAN, with Löwdin's projections of the states", "program": "our DFT code", "known_error": "In our tests on 61 crystals, our DFT code and VASP agreed within 0.05 eV on a centre and 1 point on a share nine times in ten, but another choice of orbitals often changes a share by 10 to 60% of itself, and typically moves a centre by 0.1 eV, or by 0.3 for an early metal's d and 0.7 for a metal's p."}, "notes": ["Our DFT code projects the states on free atoms' orbitals, made orthogonal by Löwdin's method, and our own script averages over energy, so counts and shares are approximate.", "A shell's centre is the mean energy of the middle 80% of its filled states, over all its element's atoms, and its marks are the means around their 10% and 90% points. Its count includes its share of the bonds, so a formally empty shell has one too.", "What a shell has below the lowest energy that is counted, as in the 2s bands of N, O and F, is left out, so its count can be short.", "Energies are from the Fermi level, and states are counted down to −12 eV. A shell may have gaps between its marks, so its centre is a mean and needn't be a level. Weight in a distant band can pull a mark far out, and the centre too.", "Densities of states are of both spins, and are converged to about 5%, except beside narrow peaks and in dips. Those at the Fermi level are averaged over about 0.1 eV, so beside a steep edge they take in its tail.", "The rest of the states lies in shells that aren't named, such as most elements' outer s, or in no orbital, as between the atoms. Most metals' empty p shells aren't projected on, so their neighbours' counts and shares take in part of that weight.", "The d shell of Sc is wide enough to take in part of the neighbours' states, so its weight in the filled states and at the Fermi level can be too high."], "values": {"filled_shells": {"Sc 3d": {"electrons_per_atom": 1.8, "centre_eV": -1.82, "lower_mark_eV": -5.5, "upper_mark_eV": -0.2}, "P 3p": {"electrons_per_atom": 4.1, "centre_eV": -3.76, "lower_mark_eV": -5.0, "upper_mark_eV": -2.8}, "N 2p": {"electrons_per_atom": 4.2, "centre_eV": -4.2, "lower_mark_eV": -5.1, "upper_mark_eV": -3.0}}, "states_at_the_fermi_level_per_eV_per_atom": 0.68, "mean_states_per_eV_per_atom_in_ranges_from_the_fermi_level": {"−1.5 to 0 eV": 0.66, "−0.3 to 0 eV": 0.8, "0 to 0.3 eV": 0.81, "0 to 1.5 eV": 0.72}, "shares_at_the_fermi_level_percent": {"Sc 3d": 87, "P 3p": 2, "N 2p": 1, "the rest": 10}, "states_at_the_fermi_level_per_eV_per_atom_of_its_element": {"Sc 3d": 0.88, "P 3p": 0.056, "N 2p": 0.072}}, "structure": {"cell": {"a": 5.765, "b": 6.746, "c": 10.011, "beta": 122.93}, "sites": [["Sc", "4e", 0.1191, 0.0302, 0.2504], ["Sc", "4e", 0.1955, 0.6949, 0.053], ["Sc", "4e", 0.3738, 0.1656, 0.0518], ["P", "4e", 0.3137, 0.1173, 0.7517], ["N", "2a", 0, 0, 0]], "relaxed_in": "r²SCAN", "starting_structure": "a calculated one from the Alexandria database"}, "ground_state": {"method": "r²SCAN", "program": "our DFT code", "energy_above_hull_meV_per_atom": 29, "magnetic_order": "none"}, "notes_on_the_results": {"notes": ["Within 1.5 eV of the Fermi level the density of states, per eV and atom and averaged over about 0.1 eV, is highest (1.08) at −0.55 eV. Within 1.5 eV of the Fermi level it is lowest (0.054) at the lower end of that range."]}, "run_times": {"this_property": ["Our DFT code, r²SCAN single point with density of states (18 atoms, 180 k-points, 960-point k-mesh for the density of states): 68 s on 16 vCPUs (AMD EPYC)."]}}